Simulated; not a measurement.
{"formula": "ZrHSeI", "space_group": "R3m", "property": "electric field gradients and quadrupole couplings", "method": {"name": "r²SCAN+rVV10", "program": "dft", "known_error": "In our tests on 74 crystals, 83 quadrupole couplings of various elements lay typically 10% from the measured ones, and within 25% four times in five, though small ones can be far off."}, "notes": ["The gradients are for atoms at rest. Vzz is the tensor's principal value of largest size. A coupling is the size of eQVzz/h, for the isotope's tabulated quadrupole moment Q (Stone, IAEA, INDC(NDS)-0833, 2021).", "Spin–orbit coupling is left out, which can move the gradients at and beside I. In our tests it moved some heavy elements' by next to nothing, and Bi's in Bi₂Se₃ by over half.", "Our tests had no ²H.", "The remaining notes are on the crystal's structure and ground state.", "The gap in r²SCAN+rVV10 is typically 20 to 30% too narrow, by our tests."], "structure": {"cell": {"a": 3.689, "c": 21.214}, "sites": [["Zr", "3a", 0, 0, 0], ["H", "3a", 0, 0, 0.3394], ["Se", "3a", 0, 0, 0.5874], ["I", "3a", 0, 0, 0.7667]], "relaxed_in": "r²SCAN+rVV10", "starting_structure": "a calculated one from the Alexandria database"}, "values": {"sites": {"Zr": {"Vzz_1e21_V_per_m2": 1.51, "asymmetry": 0.0, "isotope": "91Zr", "quadrupole_coupling_size_MHz": 6.43, "highest_NQR_line_MHz": 1.93}, "H": {"Vzz_1e21_V_per_m2": -0.52, "asymmetry": 0.0, "isotope": "2H", "quadrupole_coupling_size_MHz": 0.036, "highest_NQR_line_MHz": 0.027}, "Se": {"Vzz_1e21_V_per_m2": -1.93, "asymmetry": 0.0}, "I": {"Vzz_1e21_V_per_m2": 12.5, "asymmetry": 0.0, "Vzz_axis": "along c", "isotope": "127I", "quadrupole_coupling_size_MHz": 209, "highest_NQR_line_MHz": 62.6}}}, "ground_state": {"method": "r²SCAN+rVV10", "program": "dft", "energy_above_hull_meV_per_atom": 0, "magnetic_order": "none"}, "notes_on_the_results": {"notes": ["By Löwdin's projections, I's p orbital along the axis of Vzz holds 1.66 electrons, and the two across it 1.72 each on average. These counts move charge from anions to cations, so they compare only between sites with like neighbours, and to about 0.03 electron. In our tests an imbalance of under 0.2 electron followed the gradient poorly."]}, "run_times": {"this_property": ["r²SCAN+rVV10 single point with electric field gradients (4 atoms, 500 k-points): 19 s on 4 vCPUs (Intel Xeon).", "r²SCAN+rVV10 single point (4 atoms, 500 k-points): 18 s on 4 vCPUs (Intel Xeon).", "Together these used 2.5 vCPU-minutes."]}}